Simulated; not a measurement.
{"title": "A matched pair for the selective deposition of HfO₂: HfCl₄, with BuSH as the inhibitor, on oxidised Co and on SiO₂", "precursor": "HfCl₄ [hafnium tetrachloride]", "inhibitor": "BuSH [butanethiol]", "co-reactant": "H₂O [water]", "series": ["Selective deposition: HfCl₄ [hafnium tetrachloride], after BuSH [butanethiol], on two surfaces. The first is each member in turn, and the second is amorphous SiO₂ with 4.1 OH per nm²", "Selective deposition: HfCl₄ [hafnium tetrachloride], after each inhibitor, on two surfaces. The first is wurtzite CoO(0001) with 5.7 bridging OH per nm² (a model of cobalt's native oxide), and the second is amorphous SiO₂ with 4.1 OH per nm²"], "method": "Plane-wave PAW DFT, on periodic slabs. Learned potentials quenched any glass and proposed the poses and paths, and r²SCAN+rVV10 refined the lowest, so it gives the structures, bond lengths and charges. The other functionals' energies are single points on those structures, with hybrids only where the slab has a gap. A lower pose or path may exist, and only a few sorts of first reaction were searched. On a layer those were up to three sorts at what is left of the surface, and one attack on the inhibitor.", "known_errors": "Such calculations failed our test of whether they predict a measured selectivity. A kinetic rule, which we fixed beforehand, turned their energies into a call of growth on one surface, on the other, or with no selectivity. It was right for 22 of 50 published cases (44%), where always saying “no selectivity” is right for 25. Of the 25 selective cases it got 6 and had 3 backwards, and it called 9 of the other 25 selective. Where all the functionals agreed it was right for 19 of 38. On 24 further cases it got 11, as does that same guess. This tests the slabs, the energies and that rule together, and says nothing of any one energy's accuracy. The simpler comparisons of rates that are given here weren't tested themselves, and neither they nor the methods' agreement should be read as a forecast of whether or where a film grows. Each surface is one small, ideal patch, which is taken to stay as it is. A rate is that of the most reactive site that was found, however scarce, so a face with few such sites can seem as reactive as one with many. Steps, grain boundaries, dirt, later reactions, the precursor's decomposition in the gas and the growth of nuclei are left out, so a ratio of first steps' rates isn't a film's selectivity. This method's transition states missed our check against measurements: r²SCAN+rVV10 put 18 of 19, mostly of small molecules on silicon and metals, lower against the gas than experiments do, and was off by 0.38 eV on average (76% of their mean size, or 3.7 decades in a rate at 250 °C), and rev-vdW-DF2 by 0.30 eV (59%). A second check judged r²SCAN+rVV10's mean errors by pass marks that we fixed beforehand. Its measurements are mostly of small molecules, and its desorptions mostly of weakly bound ones, near 200 K. The 55 free-energy barriers to desorption from metals were 22% off, mostly too high, which passes, but is no better than guessing one value for all (rev-vdW-DF2 was 30% off, mostly too low, and misses). Without Au and Ag r²SCAN+rVV10's error is 32%, which would miss. The 31 on bare oxides and graphite were 18% off, which passes (rev-vdW-DF2 was 29% off, and misses). The 20 prefactors of desorption were 1.5 decades off, mostly too high, which only just passes, but is no better than guessing one value for all. The 16 free-energy barriers to a first reaction on metals were 26% off, mostly too low, which misses (rev-vdW-DF2 was 26% off, mostly too low, and misses). The 14 free-energy barriers to a layer's decomposition on metals were 51% off, mostly too high, which misses, and is no better than guessing one value for all (rev-vdW-DF2 was 50% off, and misses). The worst was four times too high, in a perfect layer that left its fragments no free site, and 3 more layers gave no value. The 10 chances that a precursor reacts at a collision were 4.2 decades off, too high in 8, which misses, and is no better than guessing one value for all (rev-vdW-DF2 was 4.0 decades off, too high in 8, and misses). About half of those references are our estimates from the dose that saturates a face, whereas the calculation is for its best site. The 12 chances that H₂ or CH₄ reacts at a collision with a metal were 1.6 decades off, too high in 12, which passes (rev-vdW-DF2 was 1.0 decades off, too high in 10, and passes). The 43 full layers' densities were 27% off, which misses. On metals the outcome was right for 42 of 43 molecules that react on heating, and 18 of 27 that leave whole, which misses. Another 5 of its slowest cases hadn't ended. No rate was checked for a precursor of Mo, Ru or Hf, on a native oxide, or for any precursor on a layer. On the cobalt oxide, rev-vdW-DF2 and optB88-vdW nearly close the slab's gap (to 0.1 and 0.2 eV, against 0.9 in r²SCAN+rVV10 and 2.6 in HSE06-D3(BJ)), so their values there deserve less trust. For two layers' loss by heat they put the products 0.4 to 1.1 eV (18 to 36%) below r²SCAN+rVV10's, where HSE06-D3(BJ) put them 0.3 eV above. The SiO₂ slab isn't in its lowest form. The values here count from the slab as it was prepared, unless they say otherwise.", "definitions": "Energies are electronic ones, in eV, with no zero-point term. A binding energy, a top and a reaction energy count from the surface and the molecule apart, and are negative where they lie lower. A reaction's top is its highest saddle, or what stands in for one, and its products may lie higher still. Its barrier is that top above the whole molecule's bound state, as it's given. No barrier was searched between that state and the gas or a path's start, so the desorption barrier is taken as the binding's size. A reaction's values are those of the site where its path was followed, and its product may lie lower at another. A table of the fastest reaction's rates takes each method's own fastest at each temperature. But on a layer each reaction's way in from the gas was followed too, and gives the top where it's the harder step. A layer's loss counts from the intact layer, with any co-reactant apart. It's that of one of the better-held molecules, so a weaker one may go sooner, and the last ones later. A method that has no value for it is given r²SCAN+rVV10's in the fates. Those and the uptakes are a freshly dosed layer's, before any co-reactant. A star marks what is bound to the surface, and ·H a molecule or ligand that has taken up a hydrogen.", "rates": {"about": "Rates are by transition-state theory, from each named method's energies on r²SCAN+rVV10's structures, with a value for each temperature. The spread is the range of the methods' logarithms. rev-vdW-DF2 and optB88-vdW are close kin, so their agreement shows little. Gases are ideal, with their translation, rigid rotation, symmetry number and spin. Calculated vibrations are r²SCAN+rVV10's harmonic ones, of the whole molecule and of the surface's light atoms that it engages. A small imaginary one counts as real, and any under 50 cm⁻¹ is raised to that. Vibrations from the clean face are r²SCAN+rVV10's harmonic ones for the same sort of state without the inhibitor, so they leave out any entropy that crowding takes. Estimated vibrations come from a rule of ours, which turns a gas's rigid motions into soft vibrations and is fitted to calculated ones, so their prefactors are only typical ones. On 919 calculated states, most of them outside that fit, it misses the free energy's thermal part by 12% on average (about 13-fold in a rate at 280 °C), and by far more with bulky ligands, so it's shifted to match a like calculated state where there is one. Every site is taken to cover 0.2 nm², to match the calculated one, to ignore its neighbours and to trap each molecule that strikes it while it's empty. Desorption follows from that by detailed balance. “At once” marks a constant over kT/h, about 10¹³ s⁻¹, where this theory fails and no spread is given. A reaction's rate is how fast an unreacted site is converted for good, if that were its only reaction. A product can fall back until its by-product leaves, or until a further step uses it up, which is assumed to take a second. Only the time that a site spends unreacted is counted, so a rate can exceed that step's. A layer's group that leaves as a molecule counts as lost only once it's in the gas. The rate includes the wait for a molecule, so it can't exceed the collisions, and methods that all reach that limit may still differ on the barrier. Tunnelling, other conformers and a weakly bound molecule's free gliding are left out, so the spread isn't the whole error. These are single steps on an ideal face, and not rates of growth.", "celsius": [150, 250, 350], "pressures_Pa": {"precursor": 10, "inhibitor": 100, "co-reactant": 100}}, "surfaces": {"oxidised Co": {"is": "wurtzite CoO(0001) with 5.7 bridging OH per nm² (a model of cobalt's native oxide)", "note": "A real native oxide is disordered, has the metal beneath it, and is closer to Co(OH)₂ and rock-salt CoO, whose Co has six bonds. Wurtzite stands in for those because a rock-salt slab had several orbital states within about 0.1 eV, between which repeated runs differed. No Hubbard U is applied to Co.", "slab's_band_edges_from_the_vacuum_eV": {"r²SCAN+rVV10": {"highest_filled": -4.19, "lowest_empty": -3.25}, "HSE06-D3(BJ)": {"highest_filled": -5.26, "lowest_empty": -2.65}}}, "SiO₂": {"is": "amorphous SiO₂ with 4.1 OH per nm²", "note": "This is one patch of 1.5 nm² of one glass, whose sites differ from each other and from other patches'. It has strained small rings, and hollows about 5 Å deep.", "slab's_band_edges_from_the_vacuum_eV": {"r²SCAN+rVV10": {"highest_filled": -8.15, "lowest_empty": -1.93}, "HSE06-D3(BJ)": {"highest_filled": -9.09, "lowest_empty": -1.75}}}}, "precursor_on_the_clean_surfaces": {"SiO₂": {"cell": "1.45 nm², 101 atoms before the gas, 1×1 k-points and 540 eV", "whole_molecule": {"held_by": "2 bonds between its Hf and the face's O and 2 hydrogen bonds between its Cl and the face's H", "shortest_distances_Å": {"its Hf to the face's O": 2.32, "its Cl to the face's H": 2.36}, "its_most_stretched_bond": "Hf–Cl, by 6%", "bader_charge_of_the_bound_molecule_e": -0.04, "binding_energy_eV": {"r²SCAN+rVV10": -1.32, "rev-vdW-DF2": -1.03, "optB88-vdW": -1.28, "HSE06-D3(BJ)": -1.36, "ωB97M-V": -1.44, "spread": "0.41 eV (31%)"}, "vibrations": "calculated", "desorption": {"log10_prefactor_per_second_at_250_C": 17.4, "log10_rate_constant_per_second": {"r²SCAN+rVV10": [3.0, 5.7, 7.6], "rev-vdW-DF2": [6.4, 8.5, 9.9], "optB88-vdW": [3.5, 6.2, 8.0], "HSE06-D3(BJ)": [2.5, 5.4, 7.3], "ωB97M-V": [1.6, 4.6, 6.7], "spread": [4.8, 3.9, 3.2]}}}, "fastest_reaction_by_r²SCAN+rVV10_at_250_C": {"equation": "O–H* + HfCl₄ → O–HfCl₃* + HCl", "sort": "exchange of its Cl with the face's O–H", "lengths_at_its_top_Å": {"O–H, parting": 1.39, "H–Cl, forming": 1.43, "Hf–O, forming": 2.1}, "reaction_energy_with_the_by_product_in_the_gas_eV": {"r²SCAN+rVV10": -0.56, "rev-vdW-DF2": -0.43, "optB88-vdW": -0.59, "HSE06-D3(BJ)": -0.66, "ωB97M-V": -0.67, "spread": "0.24 eV (43%)"}, "desorption_barrier_of_the_by_product_eV": {"r²SCAN+rVV10": 0.5, "rev-vdW-DF2": 0.4, "optB88-vdW": 0.49, "HSE06-D3(BJ)": 0.43, "ωB97M-V": 0.49, "spread": "0.10 eV (20%)"}, "vibrations": "calculated", "log10_prefactor_per_second_at_250_C": 12.5}}}, "inhibitor_on_the_clean_surfaces": {"oxidised Co": {"cell": "1.40 nm², 120 atoms before the gas, 1×1 k-points and 540 eV", "doubts": ["Some of these results are doubtful; see the notes after them."], "whole_molecule": {"held_by": "1 bond between its S and the face's Co and 1 hydrogen bond between its H and the face's O", "shortest_distances_Å": {"its S to the face's Co": 2.34, "its H to the face's O": 2.02}, "bader_charge_of_the_bound_molecule_e": 0.06, "binding_energy_eV": {"r²SCAN+rVV10": -1.12, "rev-vdW-DF2": -1.09, "optB88-vdW": -1.26, "HSE06-D3(BJ)": -1.03, "spread": "0.23 eV (21%)"}, "vibrations": "calculated", "desorption": {"log10_prefactor_per_second_at_250_C": 17.5, "log10_rate_constant_per_second": {"r²SCAN+rVV10": [5.1, 7.5, 9.1], "rev-vdW-DF2": [5.5, 7.8, 9.3], "optB88-vdW": [3.5, 6.2, 8.0], "HSE06-D3(BJ)": [6.3, 8.4, 9.9], "spread": [2.8, 2.2, 1.9]}}}, "fastest_reaction_by_r²SCAN+rVV10_at_250_C": {"equation": "OH* + BuSH → SBu* + H₂O", "sort": "condensation of its S–H with the face's O–H group", "lengths_at_its_top_Å": {"S–H, parting": 1.37, "H–O, forming": 1.88, "Co–S, forming": 2.35}, "the_same_with_the_product_settled_to_a_lower_form_which_the_rates_do_not_use_eV": {"r²SCAN+rVV10": -0.83, "rev-vdW-DF2": -0.86, "optB88-vdW": -0.93, "HSE06-D3(BJ)": -0.93, "spread": "0.10 eV (12%)"}, "desorption_barrier_of_the_by_product_eV": {"r²SCAN+rVV10": 1.06, "rev-vdW-DF2": 0.77, "optB88-vdW": 0.87, "HSE06-D3(BJ)": 0.97, "spread": "0.29 eV (27%)"}, "vibrations": "calculated", "log10_prefactor_per_second_at_250_C": 12.5}, "other_reactions": [{"equation": "BuSH → SBu* + H*, by S–H scission", "doubts": ["Some of these results are doubtful; see the notes after them."], "notes_on_the_results": {"doubts": ["At 250 °C its product mostly falls back.", "Another proposed path, which might be lower, came to nothing in DFT.", "Its top has no imaginary vibration among the atoms that were moved, so it's very flat, or needs more of the face to move.", "Its reaction energy is that of a lower form of the product, to which no way was calculated."]}}], "notes_on_the_results": {"doubts": ["The face has rearranged under the bound molecule, in that 1 of its Co–O bonds parted. The binding includes that, and no barrier to it was searched for."]}}, "SiO₂": {"cell": "1.45 nm², 101 atoms before the gas, 1×1 k-points and 540 eV", "whole_molecule": {"held_by": "2 hydrogen bonds between its S and the face's H", "shortest_distances_Å": {"its S to the face's H": 2.17}, "bader_charge_of_the_bound_molecule_e": 0.09, "binding_energy_eV": {"r²SCAN+rVV10": -0.94, "rev-vdW-DF2": -0.9, "optB88-vdW": -1.14, "HSE06-D3(BJ)": -1.03, "ωB97M-V": -0.94, "spread": "0.24 eV (26%)"}, "vibrations": "calculated", "desorption": {"log10_prefactor_per_second_at_250_C": 17.4, "log10_rate_constant_per_second": {"r²SCAN+rVV10": [7.6, 9.5, 10.8], "rev-vdW-DF2": [8.1, 9.9, 11.1], "optB88-vdW": [5.2, 7.5, 9.1], "HSE06-D3(BJ)": [6.5, 8.6, 10.0], "ωB97M-V": [7.6, 9.5, 10.8], "spread": [2.9, 2.4, 2.0]}}}, "fastest_reaction_by_r²SCAN+rVV10_at_250_C": {"equation": "OH* + BuSH → SBu* + H₂O", "sort": "condensation of its S–H with the face's O–H group", "lengths_at_its_top_Å": {"S–H, parting": 1.68, "Si–O, parting": 1.74, "H–O, forming": 1.16, "Si–S, forming": 2.47}, "desorption_barrier_of_the_by_product_eV": {"r²SCAN+rVV10": 0.2, "rev-vdW-DF2": 0.06, "optB88-vdW": 0.13, "HSE06-D3(BJ)": 0.06, "ωB97M-V": 0.17, "spread": "0.14 eV (70%)"}, "vibrations": "calculated", "log10_prefactor_per_second_at_250_C": 11.9}, "other_reactions": [{"equation": "BuSH → SBu* + H*, by S–H scission, opening one of the face's Si–O bonds", "notes_on_the_results": {"doubts": ["At 250 °C its product mostly falls back.", "A path with a saddle 0.12 eV lower was passed over, for its poorer product or its other stages."]}}]}}, "inhibitor_layers": {"oxidised Co": {"form": "a layer of C₄H₉S from BuSH, held by S–Co bonds, in place of some of the face's OH (BuSH + OH* → C₄H₉S* + H₂O)", "molecules_in_the_cell": 8, "molecules_per_nm2": 5.7, "height_Å": 6.3, "bonds_to_the_face": {"S–Co": {"for_each_molecule": 2.0, "mean_Å": 2.33}}, "share_of_the_face_hidden_from_above": 0.99, "widest_opening_from_above_Å": 0.4, "widest_opening_with_one_missing_Å": 1.8, "energy_of_adding_the_first_eV": {"r²SCAN+rVV10": -0.87, "rev-vdW-DF2": -0.94, "optB88-vdW": -1.01, "HSE06-D3(BJ)": -0.94, "spread": "0.14 eV (16%)"}, "loss_by_heat": {"equation": "C₄H₉S* → C₄H₈ + SH*", "reaction_energy_with_the_by_product_in_the_gas_eV": {"r²SCAN+rVV10": 1.23, "rev-vdW-DF2": 1.14, "optB88-vdW": 1.32, "HSE06-D3(BJ)": 1.21, "spread": "0.18 eV (15%)"}, "vibrations": "calculated"}, "loss_by_H₂O": {"equation": "C₄H₉S* + H₂O → BuSH + OH*", "doubts": ["Some of these results are doubtful; see the notes after them."], "note": "In r²SCAN+rVV10 its top is crossed far faster than this, and the rate is set by the escape of what leaves.", "reaction_energy_with_the_by_product_adsorbed_eV": {"r²SCAN+rVV10": -0.08, "rev-vdW-DF2": 0.2, "optB88-vdW": 0.1, "HSE06-D3(BJ)": 0.1, "spread": "0.28 eV"}, "reaction_energy_with_the_by_product_in_the_gas_eV": {"r²SCAN+rVV10": 1.37, "rev-vdW-DF2": 1.3, "optB88-vdW": 1.51, "HSE06-D3(BJ)": 1.58, "spread": "0.28 eV (20%)"}, "the_same_with_the_product_settled_to_a_lower_form_which_the_rates_do_not_use_eV": {"r²SCAN+rVV10": 0.77, "rev-vdW-DF2": 0.92, "optB88-vdW": 1.1, "HSE06-D3(BJ)": 0.9, "spread": "0.33 eV (43%)"}, "vibrations": "calculated", "notes_on_the_results": {"doubts": ["This is of H₂O's binding. The face has rearranged under the bound molecule, in that 1 of its Co–S bonds parted. The binding includes that, and no barrier to it was searched for."]}}}, "SiO₂": {"form": "a layer of C₄H₉S from BuSH, held by S–Si bonds, in place of some of the face's OH (BuSH + OH* → C₄H₉S* + H₂O)", "molecules_in_the_cell": 5, "molecules_per_nm2": 3.4, "height_Å": 3.5, "bonds_to_the_face": {"S–Si": {"for_each_molecule": 1.0, "mean_Å": 2.11}}, "share_of_the_face_hidden_from_above": 0.94, "widest_opening_from_above_Å": 1.6, "widest_opening_with_one_missing_Å": 2.4, "face's_protons_left_in_the_cell": {"O–H": 1}, "energy_of_adding_the_first_eV": {"r²SCAN+rVV10": 0.24, "rev-vdW-DF2": 0.19, "optB88-vdW": 0.06, "HSE06-D3(BJ)": 0.06, "ωB97M-V": 0.2, "spread": "0.18 eV (75%)"}, "notes_on_the_results": {"doubts": ["By r²SCAN+rVV10 this form wouldn't be taken up in 100 s at 100 Pa and then stay for a second, between 100 and 300 °C, so the layer may not form.", "At 200 °C, with the inhibitor at 100 Pa and what it gives off at 0.1 Pa, this layer's free energy is about 1.7 eV a cell above that of the clean face, by r²SCAN+rVV10 and a lone molecule's thermal terms. So it would fill only with more of the inhibitor, or less of that gas."]}}}, "precursor_on_a_full_layer": {"oxidised Co": {"cell": "1.40 nm², with 216 atoms in the slab and its layer, 1×1 k-points and a cutoff of 540 eV", "not_searched": ["The layer leaves no site for exchange of its Cl with the face's O–H."], "whole_molecule": {"held_by": "no bond or hydrogen bond, going by distances", "shortest_distances_Å": {"its Hf to an inhibitor's H": 2.86}, "height_of_its_Hf_above_the_undisturbed_layer's_highest_heavy_atom_Å": 3.4, "bader_charge_of_the_bound_molecule_e": 0.0, "binding_energy_eV": {"r²SCAN+rVV10": -0.33, "rev-vdW-DF2": -0.28, "optB88-vdW": -0.43, "HSE06-D3(BJ)": -0.37, "spread": "0.15 eV (45%)"}, "vibrations": "estimated", "desorption": {"log10_rate_constant_per_second": {"r²SCAN+rVV10": ["at once", "at once", "at once"], "rev-vdW-DF2": ["at once", "at once", "at once"], "optB88-vdW": [12.7, "at once", "at once"], "HSE06-D3(BJ)": ["at once", "at once", "at once"]}}}}, "SiO₂": "It wasn't calculated, since this layer isn't shown to stay at any of these temperatures, by any of the methods."}, "precursor_on_a_layer_with_one_molecule_missing": {"oxidised Co": {"cell": "1.40 nm², with 204 atoms in the slab and its layer, 1×1 k-points and a cutoff of 540 eV", "doubts": ["Some of these results are doubtful; see the notes after them."], "whole_molecule": {"held_by": "bonding of its Hf to the face's O and bonding of its Cl to the face's Co", "shortest_distances_Å": {"its Cl to the face's Co": 2.45, "its Hf to the face's O": 1.97}, "height_of_its_Hf_above_the_undisturbed_layer's_highest_heavy_atom_Å": -3.6, "bader_charge_of_the_bound_molecule_e": -0.16, "binding_energy_eV": {"r²SCAN+rVV10": -1.27, "rev-vdW-DF2": -0.77, "optB88-vdW": -1.04, "HSE06-D3(BJ)": -1.55, "spread": "0.78 eV (61%)"}, "vibrations": "estimated", "desorption": {"log10_prefactor_per_second_at_250_C": 17.9, "log10_rate_constant_per_second": {"r²SCAN+rVV10": [3.4, 6.1, 8.0], "rev-vdW-DF2": [9.3, 11.0, 12.1], "optB88-vdW": [6.1, 8.4, 9.9], "HSE06-D3(BJ)": [0.1, 3.5, 5.8], "spread": [9.2, 7.5, 6.3]}}}, "notes_on_the_results": {"doubts": ["The search took the layer to a lower form. Relaxed alone in r²SCAN+rVV10, it lies 0.08 eV lower for the bound precursor, and that energy counts from it. No barrier to the layer's change was calculated.", "Other bonds changed too, or an inhibitor was pushed up, and the energies include that."]}}, "SiO₂": "It wasn't calculated, since this layer isn't shown to stay at any of these temperatures, by any of the methods."}, "comparison": {"about": "These are calculated steps on ideal slabs, and no forecast of whether or where a film grows, even where the methods agree. A rule that we built on such steps called 22 of 50 published cases of selective deposition rightly (44%), where always saying “no selectivity” gets 25. What follows comes from the same states as the rates above. The precursor's uptake is how often an empty site gains it for at least a second. Where the bound molecule stays that long, every collision is assumed to count, less any that a calculated saddle before that state turns back. Otherwise it's the collisions times the chance of its likeliest reaction that leaves its central atom there. It has a range where a product can fall back or carry that atom off, or where the whole molecule, if it ignored its neighbours, would fill most sites but leaves within a second, as the further step that uses that state up takes a second or no time. Where r²SCAN+rVV10 has a by-product leave within that second, its calculated exit is the further step, and gives no range. By our own criterion the inhibitor stays where a lone molecule takes the layer's form within 100 s at 100 Pa, and then can't return to the gas within a second. A form that loses an H to a metal, or an acidic one to a bare metallic nitride's N or a metal's adsorbed O (whose hop to the metal is assumed), stays instead unless it's over 0.2 eV uphill in free energy, with that H adsorbed or gone as H₂ at 0.1 Pa, and always where we lack the H's energy. The layer is then taken to be complete, unless heat removes one of its molecules, or takes one over the top of a scission on a metal (other than a β hydrogen's), within a second, which may only thin it, and the precursor then has no rate. Nor has it where a form that wouldn't last crosses such a top, or loses one of two fragments other than H, sooner than it returns to the gas. Otherwise, where no form stays the surface is taken to be clean, though a few molecules may still break there, and where only another form does, whose layer wasn't calculated, the precursor has no rate. A layer is full by our own cut-off on what a further molecule gains, and a missing molecule's site is as it was before the inhibitor came. Further bonds, cross-links and reactions of a molecule's leftover ligands are left out, and only a few sorts of loss were searched. A form that has given off a by-product is assumed not to return, though on a hydroxylated oxide it might, by taking a neighbouring OH's proton.", "the_inhibitor's_fate": {"oxidised Co": {"r²SCAN+rVV10": ["stays", "stays", "stays"], "rev-vdW-DF2": ["stays", "stays", "stays"], "optB88-vdW": ["stays", "stays", "stays"], "HSE06-D3(BJ)": ["stays", "stays", "stays"]}, "SiO₂": {"r²SCAN+rVV10": ["reacts too slowly to stay", "reacts too slowly to stay", "reacts too slowly to stay"], "rev-vdW-DF2": ["reacts too slowly to stay", "reacts too slowly to stay", "reacts too slowly to stay"], "optB88-vdW": ["reacts too slowly to stay", "reacts too slowly to stay", "reacts too slowly to stay"], "HSE06-D3(BJ)": ["reacts too slowly to stay", "reacts too slowly to stay", "reacts too slowly to stay"], "ωB97M-V": ["reacts too slowly to stay", "reacts too slowly to stay", "reacts too slowly to stay"]}}, "log10_of_the_precursor's_uptake_on_oxidised Co_over_that_on_SiO₂": {"without the inhibitor": {"r²SCAN+rVV10": [0.0, 0.0, 0.0], "rev-vdW-DF2": [0.1, 0.4, 1.0], "optB88-vdW": [0.0, 0.0, 0.1], "HSE06-D3(BJ)": [0.0, 0.0, 0.0], "spread": [0.1, 0.4, 1.0]}}, "at_250_C": {"the inhibitor": "By r²SCAN+rVV10, on oxidised Co the inhibitor stays, and on SiO₂ it reacts too slowly to stay.", "without the inhibitor": "By r²SCAN+rVV10, on oxidised Co the precursor binds by 3.0 eV and stays, and is assumed to be taken up at every collision, which is an upper limit, as any barrier on its way in is left out. On oxidised Co the face has to rearrange to reach its bound state. On SiO₂ the precursor is taken up by reacting (O–H* + HfCl₄ → O–HfCl₃* + HCl), at about 10^4 s⁻¹. Its calculated uptake is within tenfold on the two by all 4 methods. It's over 1 s⁻¹ on both by all 4 methods."}}, "run_times": {"about": "Measured hours of all the calculations that this pair draws on, most of which other records share. A card is a GPU.", "programs": ["dft", "dft", "PET-MAD-S 1.6.0", "PET-OMat-S 1.0.0", "simple-dftd3 1.7"], "r²SCAN+rVV10": {"core_hours": 1438.26, "card_hours": 4.19}, "rev-vdW-DF2": {"core_hours": 89.2}, "optB88-vdW": {"core_hours": 91.41}, "HSE06-D3(BJ)": {"core_hours": 505.1, "card_hours": 0.43}, "ωB97M-V": {"core_hours": 0.73, "card_hours": 0.2}, "searches, and other runs": {"core_hours": 506.7, "card_hours": 0.36}}}